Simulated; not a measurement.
{"formula": "IrO2", "space_group": "P4_2/mnm", "property": "relaxed structure and ground state", "method": {"name": "r²SCAN+D3", "program": "dft", "in_general": "The crystal is relaxed with density functional theory in a plane-wave PAW code, using r²SCAN+D3, with spin. That is r²SCAN, a meta-GGA functional, with the D3(BJ) correction for dispersion forces. DFT starts from a learned potential's guess (PET-MAD or PET-OMat) where that lies near the starting structure, and from the starting structure too where the guess goes far. A few collinear magnetic orders are tried wherever a moment survives, and the relaxation keeps the starting symmetry unless such an order lowers it. All this is at 0 K, for perfectly ordered crystals, without zero-point energy, spin–orbit coupling or a Hubbard U. D3 adds an attraction between pairs of atoms, whose strength goes by their elements and their numbers of neighbours. It is used with Becke–Johnson damping and without its three-body term. D4 has one, but its pair terms differ too, since they depend on charges and have other fitted numbers. In the binding between layers, chains or molecules, that difference outweighed the triples in about half of 38 crystals that we compared. For some elements the pairs' strength can change abruptly with the number of neighbours, which put steps of up to 75 meV per atom in the energies of their measured crystals as we scaled the cells. Such steps turned up with Cr, Mn, Fe, Co, Ni, Ge, Mo, Tc, Ru, Pd, In, Sn, W, Re, Tl and Pb, though seldom with some of them."}, "values": {"volume_Å3_per_atom": 10.55, "density_g_per_cm3": 11.77, "formation_energy_eV_per_atom": -0.951, "band_gap_eV": 0.0, "magnetic_order": "none"}, "structure": {"cell": {"a": 4.476, "c": 3.158}, "sites": [["Ir", "2a", 0, 0, 0], ["O", "4f", 0.3087, 0.3087, 0]], "relaxed_in": "r²SCAN+D3", "starting_structure": "a measured one from the Crystallography Open Database", "before_relaxation": {"space_group": "P4_2/mnm", "cell": {"a": 4.505, "c": 3.159}, "sites": [["Ir", "2a", 0, 0, 0], ["O", "4f", 0.3077, 0.3077, 0]]}}, "measured": ["Measured at an unlisted temperature: a = 4.505 Å and c = 3.159 Å (Bolzan et al., Acta Crystallographica B, 1997; COD 2101854). The relaxed volume is 1.3% smaller. In the measured cell, the relaxed fractional coordinates put every atom within 0.01 Å of its measured place."], "notes_on_the_results": {"notes": ["Relaxed IrO₂: space group P4_2/mnm, 6 atoms in the primitive cell, 10.55 Å³ per atom, 11.77 g/cm³", "Neighbours: Ir has 6 O (2 at 1.95 and 4 at 1.99 Å) [IrO₆ octahedron, angles 75 to 105°]. O has 3 Ir (1 at 1.95 and 2 at 1.99 Å). The shortest Ir–Ir distance is 3.16 Å.", "Formation energy: −0.951 eV per atom, from fcc Ir (space group Fm-3m) and O₂ molecules.", "Magnetism: no moments.", "This is the lowest state found from seven collinear starts. On the structure relaxed from parallel spins, rougher runs with fewer k-points give the states these energies in meV per Ir: parallel, −1.6; no moments, 0. With each relaxed and with the full k-points, none of them keeps its moments.", "Band gap (r²SCAN+D3): none, so it is a metal. The density of states at the Fermi level, averaged over about 0.1 eV, is 0.46 per eV per atom."]}, "run_times": {"this_calculation": ["r²SCAN+D3 single point, 16 runs: from 3 s (6 atoms, 300 k-points, light settings) to 18 s (12 atoms, 160 k-points, spin-polarised, light settings) on 4 vCPUs, summing to 2.0 min.", "r²SCAN+D3 relaxation, 2 runs (6 atoms, 588 k-points, spin-polarised): 5 s (5 steps) and 7 s (6 steps) on 16 vCPUs.", "r²SCAN+D3 single point (6 atoms, 300 k-points, spin-polarised, light settings): 14 s on 4 vCPUs (AMD EPYC).", "r²SCAN+D3 single point with band energies (6 atoms, 686 k-points, bands at 312 k-points): 6 s on 4 vCPUs (AMD EPYC).", "s-dftd3, D3 dispersion energies at several volumes (6 atoms): 1 s on 4 vCPUs (AMD EPYC).", "Together these used 13 vCPU-minutes."]}}